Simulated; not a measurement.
{"formula": "Rb2PdSe2", "space_group": "Immm", "property": "lattice thermal conductivity", "of": {"temperature_K": 600}, "method": {"name": "the phonons' Boltzmann equation with three-phonon, four-phonon and isotope scattering, and wave-like tunnelling between branches, on forces from r²SCAN+rVV10", "program": "The DFT code, phono3py 4.13 and FourPhonon 1.3, with our own scripts for the force constants", "known_error": "In our tests near 300 K, some in PBEsol, crystals that were too anharmonic for this method or had imaginary modes came out at 0.3 to 4 times the measured value."}, "notes": ["The crystal is taken as perfectly ordered, and any mixing of its elements on one kind of site, as in a solid solution, would usually lower the conductivity, and greatly if their masses differ widely.", "Wavevectors q are in the reciprocal axes of the conventional cell.", "The remaining notes are on the crystal's structure and ground state.", "The gap in r²SCAN+rVV10 is typically 20 to 30% too narrow, by our tests."], "caution": "Some of these results are doubtful; see the notes after them.", "structure": {"cell": {"a": 3.786, "b": 7.589, "c": 10.032}, "sites": [["Rb", "4i", 0, 0, 0.3054], ["Pd", "2b", 0, 0.5, 0.5], ["Se", "4g", 0, 0.2147, 0]], "relaxed_in": "r²SCAN+rVV10", "starting_structure": "a calculated one from the Materials Project"}, "values": {"conductivity_W_per_m_K": null}, "ground_state": {"method": "r²SCAN+rVV10", "program": "dft", "energy_above_hull_meV_per_atom": 0, "magnetic_order": "none"}, "notes_on_the_results": {"notes": ["The conductivity isn't settled, since in displacements as large as thermal motion's at 600 K the cubic forces are 30.4% of the harmonic ones, and we trust force constants of the lattice at rest only up to 30%. Its phonons' widths are on average 4.8% of their frequencies. The fitted force constants give no imaginary phonon.", "The solution itself came to 1.18 W/(m K), as a mean over directions. That and the figures below may be far off, and count as no values. In our tests, crystals that were too anharmonic mostly came out at 0.4 to 0.9 times their measured conductivities, but CuI at 4 times. The force constants were fitted to the forces in 138 randomly displaced supercells, with Born charges found by perturbation theory with r²SCAN.", "By direction, the solution came to 1.97 W/(m K) along a, 0.78 along b and 0.79 along c.", "The heat capacity is 1.43 MJ/(m³ K). In displacements as large as classical thermal motion's, the cubic forces are 30% of the harmonic ones. The strongest bonds set that figure, which says little of a loosely held atom. Over all the modes, most of which carry little heat, the phonons' widths are on average 4.8% of their frequencies. Four-phonon collisions make 20% of the scattering of those that carry the heat.", "Half of the heat is carried by phonons below 39 cm⁻¹, and nine tenths below 88, in a spectrum that reaches 244 and whose widest gap runs from 196 to 217. Half is carried by free paths of over 8.2 nm, in modes that hold 1.8% of the heat capacity. Half is carried by phonons that are faster than 1.9 km/s, and half by those that live longer than 4.1 ps. These medians follow whichever modes still carry the heat, so more scattering can raise them. Those figures are of the mean over directions. In the worst one, half of the heat is carried by modes that hold 0.85% of the heat capacity, and the carriers' velocities have a median component that way of 1.3 km/s, and their lifetimes a median of 4.1 ps. In the best, those are 1.4%, 1.8 km/s and 3.3 ps.", "By frequency, in steps of 20 cm⁻¹ from zero, the shares of the heat are 21, 29, 22, 12, 8 and 3%, with 4% above 120. By branch, counted from the lowest at each wavevector, the first 6 carry 27, 23, 23, 5, 5 and 5%, and the other 9 together 12%.", "These are the 8 modes with the largest shares of the heat on this mesh of 2,394 wavevectors, each with its number of equivalent wavevectors, its frequency, speed and lifetime, and their joint share: branch 3 at q = (1/19, 0, 0), ×2, 19 cm⁻¹, 4.1 km/s, 54 ps, 3.6%; branch 3 at q = (1/19, 0, 1/7), ×4, 21 cm⁻¹, 3.6 km/s, 27 ps, 2.5%; branch 2 at q = (0, 1/9, 1/7), ×4, 12 cm⁻¹, 1.8 km/s, 84 ps, 1.9%; branch 2 at q = (1/19, 1/9, 0), ×4, 13 cm⁻¹, 1.9 km/s, 65 ps, 1.7%; branch 3 at q = (0, 1/9, 0), ×2, 15 cm⁻¹, 3.0 km/s, 42 ps, 1.7%; branch 2 at q = (1/19, 0, 2/7), ×4, 20 cm⁻¹, 3.2 km/s, 28 ps, 1.6%; branch 1 at q = (1/19, 1/9, 1/7), ×8, 13 cm⁻¹, 1.7 km/s, 45 ps, 1.6%; branch 2 at q = (1/19, 0, 1/7), ×4, 15 cm⁻¹, 2.5 km/s, 35 ps, 1.5%. The modes nearest Γ also stand for the longer waves that the mesh misses, so their shares, and those of the lowest frequencies, depend on the mesh. The four-phonon rates are sampled at random, so the lifetime and share of a mode that is scattered mostly that way can be far off.", "It would be 28% higher without four-phonon scattering, the same with one isotope of each element, and 1% lower by relaxation times, which treat every collision as resisting the flow. Tunnelling between modes gives 9% of it, or 0.10 W/(m K), which is left out of the shares of the heat above. Our own correction for the longest sound waves, which phono3py's mesh samples poorly, gives 8% of the conductivity. In grains of 100 nm, whose walls scatter every phonon, it is 0.98 W/(m K), or 83% as much. That includes 0.11 W/(m K) of tunnelling, which was calculated again with the walls' scattering added to the modes' widths. Of the heat in those grains, tunnelling aside, half is carried below 45 cm⁻¹ and nine tenths below 94, and the lowest three branches carry 68%. With tunnelling, the conductivity within such a grain is 1.65 W/(m K) along a, 0.65 along b and 0.63 along c. Tunnelling isn't calculated again for the mean values without four-phonon scattering and with one isotope of each element, but is held at 0.10 W/(m K).", "By the fitted force constants, the lowest optical mode at Γ is 54 cm⁻¹, with 51% of its kinetic energy on Se and 49% on Rb; and the lowest mode of the waves that double the cell, at the zone-boundary point q = (0, 0, 1), is 22 cm⁻¹, moving the atoms mostly along a, with 40% of its kinetic energy on Se, 35% on Rb and 24% on Pd. Under 40 cm⁻¹ the fit can be off by tens of cm⁻¹, and can hide a weak instability. A mode can be low because its atoms are heavy, so these shares needn't show which atom is held most loosely.", "At 600 K its phonons are strongly damped. Heat then also shifts their frequencies, which is left out, and can change the value by a third or more.", "A separate calculation of its harmonic spectrum, by frozen waves, found no imaginary mode at its own wavevectors.", "The remaining notes are on the crystal's structure and ground state.", "Learned potentials relaxed some other structures of this formula and put them higher, and DFT didn't calculate them, so one may still be lower."]}, "run_times": {"this_property": ["Drawing of randomly displaced supercells: 1 s on 4 vCPUs (AMD EPYC).", "r²SCAN+rVV10 single point, 62 runs: from 16 s (20 atoms, 12 k-points) to 31 s (30 atoms, 6 k-points) on 4 vCPUs (AMD EPYC), summing to 21 min.", "r²SCAN+rVV10 single point, 80 runs: from 8 s (20 atoms, 18 k-points) to 26 s (30 atoms, 3×3×3 k-mesh) on 16 vCPUs (AMD EPYC), summing to 16 min.", "r²SCAN DFPT permittivity and Born charges with their ground state (5 atoms, 135 k-points, further k-points of its own for the field's response): 20 s on 16 vCPUs (AMD EPYC).", "phono3py and FourPhonon, phonon Boltzmann transport with three-phonon scattering and randomly sampled four-phonon processes, after a fit of force constants to given forces (5 atoms, 2,394 three-phonon q-points): 3.6 min on 16 vCPUs (Intel Xeon).", "Together these used 6.6 vCPU-hours."]}}